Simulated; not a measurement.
{"formula": "BaBiO3", "space_group": "Imma", "property": "lattice thermal conductivity", "of": {"temperature_K": 300}, "method": {"name": "harmonic phonons by finite displacements in r²SCAN", "program": "Our DFT code for the forces and phonopy 4.13 for the interpolation, with our own scripts for the force constants and sums", "known_error": "In our tests of r²SCAN, 11 of 136 crystals with a measured structure had an imaginary mode, and in 7 crystals whose lowest mode was at 20i to 73i cm⁻¹, VASP's lay within 9 cm⁻¹ of it."}, "notes": ["The electrons are smeared by 0.15 eV, which weakens any anomaly that comes from the Fermi surface.", "In a metal an imaginary mode can depend on the functional: in our test on a compound without moments, one of about 70i cm⁻¹ in r²SCAN was a real 75 in PBEsol.", "The k-points can move a metal's low modes far: in our tests a denser mesh raised one by half in one metal, and made a large imaginary one real in another.", "The vibrations are calculated without spin–orbit coupling, which can shift them with such heavy atoms."], "caution": "Some of these results are doubtful; see the notes after them.", "structure": {"cell": {"a": 6.153, "b": 8.701, "c": 6.191}, "sites": [["Ba", "4e", 0, 0.25, 0.4948], ["Bi", "4a", 0, 0, 0], ["O", "4e", 0, 0.25, 0.9322], ["O", "8g", 0.25, 0.0359, 0.25]], "relaxed_in": "r²SCAN", "starting_structure": "a calculated one from the Open Quantum Materials Database"}, "values": {"conductivity_W_per_m_K": null}, "measured": ["The measured thermal conductivity of the lattice is about 1.6 W/(m K), at 300 K, by steady-state heat flow, on a single crystal, for the crystal whose published structure has space group C2/m (Henriques et al., Advanced Science, 2025).", "Defects scatter too, so a real sample's value tends to lie below a perfect crystal's."], "ground_state": {"method": "r²SCAN", "program": "our DFT code", "energy_above_hull_meV_per_atom": 13, "magnetic_order": "none"}, "notes_on_the_results": {"notes": ["No conductivity was calculated, since the Boltzmann equation needs every phonon to be real.", "The imaginary modes weren't calculated again with more k-points, although too few can make one where the bands are steep.", "There are imaginary modes at 2 of the 5 wavevectors that were calculated. The lowest calculated mode is 446i cm⁻¹ at Γ. It has 100% of its kinetic energy on O. O moves furthest. So the crystal, as calculated, would distort at 0 K.", "The remaining notes are on the crystal's structure and ground state.", "The crystal's relaxation began in space group Pnma with 20 atoms in the primitive cell, and ended within 0.03 Å of the higher symmetry of space group Imma.", "The crystal lies 13 meV per atom above another structure of this formula, a measured one (COD 2100570) in space group C2/m.", "By the formula's charges, its Bi has a partly filled s shell, so in the real crystal those ions may split into two valences and open a gap. In our tests BaBiO₃, SrBiO₃ and BiO₂ were metals with one Bi site, but had gaps in lower forms with two."]}, "run_times": {"this_property": ["Our DFT code, r²SCAN single point (10 atoms, 384 k-points): 21 s on 4 vCPUs (AMD EPYC).", "Our DFT code, r²SCAN single point, 45 runs: from 12 s (10 atoms, 384 k-points) to 38 s (20 atoms, 192 k-points) on 16 vCPUs, summing to 20 min.", "phonopy, phonon spectrum and thermal properties from given force constants (10 atoms): 1 s on 4 vCPUs (AMD EPYC).", "phonopy, phonon density of states from given force constants (10 atoms): 1 s on 4 vCPUs (AMD EPYC).", "Together these used 5.4 vCPU-hours."]}}